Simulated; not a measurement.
{"formula": "Rb2Sb3", "space_group": "Fmmm", "property": "relaxed structure and formation energy", "method": {"name": "r²SCAN+rVV10", "program": "dft"}, "notes": ["A learned potential took the relaxation's first steps, and DFT finished it. No distortion of lower symmetry was looked for, except any that an order of spins or orbitals brings, so the crystal may be unstable against one.", "The values with spin–orbit coupling rest on a further run, with no atom moved. All the others leave it out.", "The hull is built from a list of measured and predicted phases of these elements, in the same method. Most of those were relaxed by a learned potential and then loosely by DFT, which in a few left the potential's cell as it was.", "A label such as Rb1 counts that element's sites, in the structure's order.", "The formation energy is relative to bcc Rb and rhombohedral Sb.", "Our list of phases has no other structure of this formula, so none was compared."], "caution": "Some of these results are doubtful; see the notes after them.", "structure": {"cell": {"a": 9.246, "b": 11.065, "c": 16.239}, "sites": [["Rb", "8f", 0.25, 0.25, 0.25], ["Rb", "8h", 0, 0.2403, 0], ["Sb", "8i", 0, 0, 0.1706], ["Sb", "16n", 0.2373, 0, 0.4142]], "relaxed_in": "r²SCAN+rVV10", "before_relaxation": {"source": "a calculated one, made by putting other elements into a structure from the Materials Project or the Crystallography Open Database and relaxing it with the learned potential PET-OMat", "space_group": "Fmmm", "cell": {"a": 9.692, "b": 10.936, "c": 16.955}, "sites": [["Rb", "8f", 0.25, 0.25, 0.25], ["Rb", "8h", 0, 0.2386, 0], ["Sb", "8i", 0, 0, 0.166], ["Sb", "16n", 0.2466, 0, 0.4168]]}}, "values": {"formation_energy_eV_per_atom": -0.455, "energy_above_hull_meV_per_atom": 13, "cohesive_energy_eV_per_atom": 2.46, "band_gap_eV": 0.24, "gap_is_direct": true, "least_direct_gap_eV": 0.24, "density_g_per_cm3": 4.29, "volume_Å3_per_atom": 41.53, "magnetic_order": "none", "formation_energy_with_spin_orbit_eV_per_atom": -0.46, "band_gap_with_spin_orbit_eV": 0.22, "least_direct_gap_with_spin_orbit_eV": 0.22, "dimensions_of_bonding": 3, "is_polar": false, "nearest_neighbours_Å": {"Sb–Sb": 2.79, "Rb–Sb": 3.83}, "neighbours": {"Rb1": "8 Sb (4 at 3.83 and 4 at 3.84 Å) and 6 Rb (2 at 4.62 and 4 at 4.67 Å)", "Rb2": "10 Sb (2 at 3.84, 4 at 3.86 and 4 at 3.87 Å) and 6 Rb (2 at 4.63 and 4 at 4.67 Å)", "Sb1": "2 Sb at 2.79 Å (121° apart) and 6 Rb (4 at 3.83 and 2 at 3.84 Å)", "Sb2": "2 Sb at 2.79 Å (120° apart) and 6 Rb (2 at 3.84, 2 at 3.86 and 2 at 3.87 Å)"}, "lowest_mixture_of_other_formulas": [{"formula": "RbSb2", "space_group": "C2/m", "share_of_atoms": 0.6, "formation_energy_eV_per_atom": -0.4, "structure_is_from": "the Materials Project"}, {"formula": "RbSb", "space_group": "P2_1/c", "share_of_atoms": 0.4, "formation_energy_eV_per_atom": -0.569, "structure_is_from": "the Materials Project"}], "energy_above_that_mixture_meV_per_atom": 13}, "notes_on_the_results": {"notes": ["With a gap as narrow as this crystal's, r²SCAN+rVV10 can put the wrong valley lowest, as it does in Ge.", "No moments survive from a start with parallel spins.", "The band gap is direct, at the zone-boundary point k = (0, 1, 0). Here k is in the reciprocal axes of the conventional cell.", "Spin–orbit coupling changes the gap by at most a third, and on average narrows the direct gaps by under a third of the least one, so the bands are taken not to be inverted by it.", "In r²SCAN+rVV10, a gap as narrow as this crystal's is often half the real one, or less."], "on_the_method": {"known_error": "On compounds with a large volume per atom in our tests, it missed measured formation enthalpies by 0.06 eV per atom and volumes by 1.7% on average. Its competing phases and elements may have used any of our builds. Put on one zero, their energies agreed within 0.13 meV per atom in nine of ten, but about one magnetic run in fifty ended in another state."}}, "run_times": {"relaxation_and_ground_state": ["The learned potential PET-MAD, first guess at the structure, which DFT may not use (10 atoms): 11 s on 4 vCPUs (AMD EPYC).", "r²SCAN+rVV10 single point, 2 runs (10 atoms, 32 k-points): 17 s and 37 s (spin-polarised) on 4 vCPUs (Intel Xeon).", "r²SCAN+rVV10 relaxation, 3 runs (10 atoms): from 5 s (45 k-points, 5 steps) to 11 s (96 k-points, 2 steps) on 16 vCPUs, summing to 23 s.", "r²SCAN+rVV10 single point with band energies (10 atoms, 75 k-points, bands at 67 k-points): 17 s on 16 vCPUs (Intel Xeon).", "r²SCAN+rVV10 single point with band energies (10 atoms, 75 k-points, bands at 4 k-points): 16 s on 4 vCPUs (Intel Xeon).", "r²SCAN+rVV10+SOC single point with band energies, 2 runs (10 atoms, 32 k-points): 12 s (bands at 9 k-points) and 21 s (with a search for the band edges over many further k-points) on 16 vCPUs (Intel Xeon).", "Together these used 25 vCPU-minutes."]}}